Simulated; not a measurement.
{"formula": "AcGa(PO4)2", "space_group": "P-3", "property": "relaxed structure and formation energy", "method": {"name": "r²SCAN", "program": "dft", "known_error": "On oxides and halides in our tests, it missed measured formation enthalpies by 0.07 eV per atom and volumes by 1% on average."}, "notes": ["A learned potential took the relaxation's first steps, and DFT finished it. No distortion of lower symmetry was looked for, except any that an order of spins or orbitals brings, so the crystal may be unstable against one.", "The values with spin–orbit coupling rest on a further run, with no atom moved. All the others leave it out.", "The hull is built from a list of measured and predicted phases of these elements, in the same method. Most of those were relaxed by a learned potential and then loosely by DFT, which in a few left the potential's cell as it was.", "A label such as O1 counts that element's sites, in the structure's order.", "Our list of phases has no other structure of this formula, so none was compared.", "Actinium has no stable isotope, so this crystal is radioactive.", "The gap in r²SCAN is typically 20 to 30% too narrow, by our tests."], "values": {"formation_energy_eV_per_atom": -2.806, "energy_above_hull_meV_per_atom": 17, "cohesive_energy_eV_per_atom": 5.79, "band_gap_eV": 6.06, "gap_is_direct": false, "least_direct_gap_eV": 6.4, "density_g_per_cm3": 5.49, "volume_Å3_per_atom": 12.26, "magnetic_order": "none", "formation_energy_with_spin_orbit_eV_per_atom": -2.803, "band_gap_with_spin_orbit_eV": 6.03, "least_direct_gap_with_spin_orbit_eV": 6.37, "dimensions_of_bonding": 3, "is_polar": false, "nearest_neighbours_Å": {"P–O": 1.53, "Ga–O": 1.95, "Ac–O": 2.77}, "neighbours": {"Ga": "6 O at 1.95 Å [GaO₆ octahedron, angles 84 to 96°]", "Ac": "12 O (6 at 2.77 and 6 at 2.84 Å) [distorted AcO₁₂ cuboctahedron]", "P": "4 O (3 at 1.53 and 1 at 1.54 Å)", "O1": "1 P at 1.54 Å and 3 Ac at 2.84 Å", "O2": "1 P at 1.53 Å, 1 Ga at 1.95 Å (P–O–Ga 140°) and 1 Ac at 2.77 Å"}, "shortest_distances_of_other_pairs_Å": {"Ga–Ac": 3.55}, "lowest_mixture_of_other_formulas": [{"formula": "AcPO4", "space_group": "P2_1/c", "share_of_atoms": 0.5, "formation_energy_eV_per_atom": -3.333, "structure_is_by_analogy": true}, {"formula": "GaPO4", "space_group": "P3_121", "share_of_atoms": 0.5, "formation_energy_eV_per_atom": -2.312, "structure_is_from": "the Materials Project"}], "energy_above_that_mixture_meV_per_atom": 17}, "structure": {"cell": {"a": 4.89, "c": 7.104}, "sites": [["Ga", "1a", 0, 0, 0], ["Ac", "1b", 0, 0, 0.5], ["P", "2d", "1/3", "2/3", 0.2351], ["O", "2d", "1/3", "2/3", 0.4524], ["O", "6g", 0.0718, 0.3382, 0.1736]], "relaxed_in": "r²SCAN", "before_relaxation": {"source": "a calculated one from the Alexandria database", "space_group": "P-3", "cell": {"a": 4.964, "c": 7.158}, "sites": [["Ga", "1a", 0, 0, 0], ["Ac", "1b", 0, 0, 0.5], ["P", "2d", "1/3", "2/3", 0.2381], ["O", "2d", "1/3", "2/3", 0.4553], ["O", "6g", 0.0797, 0.3374, 0.1766]]}}, "notes_on_the_results": {"notes": ["Through its 6 O, Ga shares faces with 2 Ac, and corners with 6 P. Through its 12 O, Ac shares faces with 2 Ga, and edges with 6 Ac and 6 P. Through its 4 O, P shares edges with 3 Ac, and corners with 3 Ga.", "The formation energy is relative to α-Ga, fcc Ac, black P (measured enthalpies usually start from red P or else from white P, which lies higher) and O₂ molecules.", "No moments survive from a start with parallel spins.", "The band gap is indirect, from A to Γ. The least direct gap lies at a point near k = (0, 0, 0.08). Here k is in the reciprocal axes of the conventional cell."]}, "run_times": {"relaxation_and_ground_state": ["The learned potential PET-MAD, first guess at the structure, which DFT may not use (12 atoms): 15 s on 4 vCPUs (AMD EPYC).", "r²SCAN single point, 3 runs (12 atoms): from 10 s (48 k-points) to 36 s (72 k-points, spin-polarised) on 4 vCPUs (Intel Xeon), summing to 72 s.", "r²SCAN relaxation (12 atoms, 72 k-points, 8 steps): 67 s on 4 vCPUs (Intel Xeon).", "r²SCAN single point with band energies, 3 runs (12 atoms, 72 k-points): from 9 s (bands at 7 k-points) to 24 s (bands at 88 k-points) on 4 vCPUs (Intel Xeon), summing to 48 s.", "r²SCAN+SOC single point with band energies (12 atoms, 48 k-points, bands at 11 k-points): 14 s on 16 vCPUs (Intel Xeon).", "Together these used 17 vCPU-minutes."]}}